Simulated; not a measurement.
{"formula": "Co2TaAl", "space_group": "Fm-3m", "property": "surface energy and work function", "of": {"face": "(1 1 1)", "terminations": ["Al, with Co at 0.85 Å beneath it as cut", "Co, with Ta at 0.85 Å beneath it as cut"]}, "method": {"name": "r²SCAN on a slab", "program": "dft", "known_error": "In our r²SCAN tests on four faces of Fe and Ni, work functions were 0.25 to 1.0 eV too low, and Fe's mean surface energy matched measurement; other magnets' are untested."}, "notes": ["The slab was started in the crystal's magnetic order, and no other was tried at the face.", "The surface stress is rough: in our test on one face of a metal, it went from 0.8 to 1.9 N/m with the mesh and the thickness.", "The moments are sizes, for each element's outermost atoms, however deep those lie. Each is within a sphere whose radius is about 0.4 of its atom's shortest bond, so a change in that bond at the face changes the value by that alone.", "The cut breaks 26.3 Co–Al (2.56 Å), 19.8 Co–Co (2.96 Å), 19.8 Ta–Al (2.96 Å) and 13.2 Co–Ta (2.56 Å) bonds per nm², for the two new faces together.", "The slab's two sides differ, so its energy and stress are their means, and any pair of numbers is in the order of the terminations.", "The slab is bare and stoichiometric. A learned potential (PET-OMat) chose its cut and starting positions, from which r²SCAN relaxed it, with its middle held. A reconstruction may have been missed, and no other thickness was tried.", "The values leave out spin–orbit coupling.", "The remaining notes are on the crystal's structure and ground state.", "r²SCAN can give a metal moments that are too large, or that the real one lacks, and can choose the wrong order."], "structure": {"cell": {"a": 5.921}, "sites": [["Co", "8c", 0.25, 0.25, 0.25], ["Ta", "4a", 0, 0, 0], ["Al", "4b", 0.5, 0.5, 0.5]], "relaxed_in": "r²SCAN", "starting_structure": "a calculated one from the Materials Project", "slab": {"atoms": 12, "thickness_A": 10.3, "surface_cell": {"a": 4.19, "b": 4.19, "gamma": 120.0}}}, "values": {"mean_surface_energy_J_per_m2": 3.03, "work_function_eV": [4.28, 4.27], "mean_tensile_surface_stress_averaged_over_directions_N_per_m": 1.6, "outer_atoms_move_out_from_slab_middle_A": [{"Al": -0.16}, {"Co": -0.14}], "moment_within_spheres_of_topmost_atoms_μB": [{"Co": 0.19}, {"Co": 1.58}], "their_moment_within_spheres_in_the_crystal_μB": [{"Co": 1.18}, {"Co": 1.18}]}, "ground_state": {"method": "r²SCAN", "program": "dft", "energy_above_hull_meV_per_atom": 0, "magnetic_order": "ferromagnetic"}, "notes_on_the_results": {"notes": ["Another cut of this face gives 3.11 J/m²."]}, "run_times": {"this_property": ["The learned potential PET-OMat, first guess at the structure, which DFT may not use (4 atoms): 9 s on 4 vCPUs (Intel Xeon).", "The learned potential PET-OMat, screening and relaxations of candidate slabs, 3 runs (at most 96 atoms): from 21 s (1 face) to 75 s (7 faces) on 16 vCPUs (AMD EPYC), summing to 2.0 min.", "r²SCAN relaxation in a fixed cell (20 atoms, 63 k-points, spin-polarised, cell with vacuum, 5 steps): 69 s on 4 vCPUs (Intel Xeon 6975P-C).", "r²SCAN relaxation in a fixed cell, 4 runs (spin-polarised, cell with vacuum): from 24 s (12 atoms, 81 k-points, 6 steps) to 80 s (32 atoms, 49 k-points, 5 steps) on 16 vCPUs (AMD EPYC), summing to 3.1 min.", "r²SCAN single point, 5 runs (spin-polarised): from 43 s (4 atoms, 3,211 k-points) to 3.7 min (8 atoms, 1,976 k-points) on 4 vCPUs, summing to 8.7 min.", "r²SCAN single point, 5 runs (spin-polarised): from 24 s (8 atoms, 2,200 k-points) to 2.5 min (32 atoms, 100 k-points, cell with vacuum) on 16 vCPUs (AMD EPYC), summing to 4.8 min.", "Together these used 3.3 vCPU-hours.", "These runs were for 5 cuts of its faces together."]}}